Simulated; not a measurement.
{"film": "amorphous InGaZnO₄ (cooled at 270 K/ps)", "defect": "one added H", "method": "Plane-wave PAW DFT in VASP 6.6.1, with the potentials In_d, Ga_d_GW, Zn, O and H, at 450 eV, in a periodic amorphous cell of about 72 metal atoms, made self-consistent at the one k-point (¼, ¼, ¼). Each run begins with a rough one in PBEsol, which in a charged cell gives a BRMIX warning, as it starts from neutral atoms. Every run is a single point at a structure that r²SCAN relaxed in our DFT code, in a cell that a learned potential had quenched. A defect's structure is a minimum from a search about one site. It needn't be the lowest there, nor its charge the stable one. The cell has one defect for about 100 O, and a uniform background cancels any charge. Its O are matched to the perfect film's by the least movement, which also names any vacant site, and a distance from the defect is from the nearest of that site and its H. r²SCAN and LAK are meta-GGAs, and HSE06 is a screened hybrid. A shift is a core electron's binding energy, as XPS sees it, less its element's mean in the perfect cell. An initial-state shift has no hole, and is that of the depth of r²SCAN's 1s level, for the metals too. A shift with the hole comes from the cost in total energy of taking an electron from one atom's O 1s, In 3d, Ga 2p or Zn 2p shell and out of the cell, while the valence electrons relax, without spin, and the atoms and the other core electrons are held. That cost less the 1s level's depth is set against its mean over eight O, or two atoms of that metal, drawn at random from the perfect cell, and the difference is added to the initial-state shift. A defect's cell is aligned with the perfect one on the levels of the half of the atoms that lie furthest from the defect. The atoms described are any hydroxyl's O, the nearest metal to any H on metal and, where electrons are trapped, the nearby metal or pair of metals whose spheres gain most s electrons in r²SCAN. Beside an H, those must also match the metals that hold the electrons in our DFT code. If that leaves no O or no metal, the most changed one is added, which is that within 4 Å whose 1s level the defect moves most, up or down. In, Ga and Zn count as bonded to O within 2.65, 2.35 and 2.5 Å, and to H within 2.45, 2.2 and 2.25, and H to O within 1.3.", "film's_making": "The film is modelled by 8 cubic, periodic and stoichiometric cells of 168 atoms, with no surface and no hydrogen of their own. A learned potential cooled each from a melt, at 270 K/ps from 1,900 to 700 K, at no pressure. r²SCAN relaxed the cells to zero pressure, though a cube keeps a shear stress of about 1 GPa, and aged them: it put a vacancy (neutral, and +2) or a proton at each O, or a hydride beside each metal atom, relaxed, undid that and relaxed again, and kept any form that was over 0.04 eV lower with no O–O or metal–metal bond. A wider search can still find lower ones. A sputtered or ALD film isn't made so, and its structure may differ.", "known_errors": "An initial-state shift can have the wrong sign beside a defect: in our first 450 or so defects, r²SCAN's hole added 0.4 to 1.0 eV at a hydroxyl, and took 0.3 to 1.0 eV from a metal with trapped electrons, 0.2 ± 0.1 from a hydride's metal and 0.1 ± 0.2 from an O beside a vacancy. Beside a charged defect that was alone, with no free carriers, the shifts would be roughly 0.2 eV higher for each positive charge and lower for each negative one, which can be 100% of them, and that isn't added. The few drawn atoms leave the zero of the shifts with a hole unsure by about 0.04 eV, or 8% of a shift of 0.5 eV. In five defects' cells, a cutoff of 600 eV or four k-points moved r²SCAN's shifts by at most 0.01 eV, or 2% of their mean size. Between gases, such shifts were within about 5% of those of PySCF with all electrons, though each metal had only two or three gases. No larger cell was tried, and no second code has repeated a film.", "lab_check": "Against hydroxyls' measured O 1s shifts in eight crystalline hydroxides and oxyhydroxides, r²SCAN's were 14% (0.16 eV) off on average, mostly too small, which passes our bar of 25%. LAK's and HSE06's were 12% off. In amorphous InGaZnO₄, ZnGa₂O₄ and ZnAl₂O₄, seven separations of O 1s from a metal's line, less the same in that metal's own oxide, were 92% (0.23 eV) off in r²SCAN, which misses that bar, though the sources themselves scatter by 0.1 to 0.3 eV. The shifts of metal–metal bonds in GaSe and InSe had the right sign and were 33% too small, but are too few for a test. No shift at a vacancy or a hydride was checked.", "series": "XPS shifts: added H atoms in amorphous InGaZnO₄ (cooled at 270 K/ps)", "cell": {"name": "cell 8, site 107, from a search of the whole cell", "atoms_with_no_defect": "In24 Ga24 Zn24 O96", "side_Å": 12.96, "film's_density_g/cm³": 5.75}, "charge": "−1", "hydrogen_is": "a hydroxyl", "atoms_within_4_Å_of_the_defect_or_described_below,_by_their_numbers_in_this_cell,_xyz_in_Å": "H 168: 0.00 0.00 0.00; O 116: 0.29 -0.63 -0.69; O 75: 0.81 1.48 1.17; Zn 51: 1.82 0.52 -1.38; Zn 69: 1.13 -2.15 0.19; O 101: -2.42 1.65 0.31; In 18: -2.92 -0.42 0.15; Ga 46: 1.95 0.51 2.17; O 107: 2.47 -1.05 1.29; O 79: 1.09 2.39 -1.51; In 2: -1.60 -1.81 -1.83; Ga 25: 1.13 3.02 0.29; O 141: 2.15 -0.76 -2.84; O 76: -2.91 0.49 -2.14; O 90: 0.39 -3.11 1.94; O 83: 3.57 0.90 -0.64; Zn 63: -2.48 1.81 2.15; O 153: 1.26 -0.51 3.60; O 77: -0.24 -3.39 -1.85", "about_this_form": ["Unlike most, this form came from a search of the whole cell, and its H lies within 3.5 Å of the site.", "Its H is bonded as at charge +1, and metals nearby trap the two further electrons. Except in Ga-rich films with no In, such forms nearly always lie over their site's form at +1 in HSE06, even with the Fermi level at the conduction edge."], "atoms": [{"line": "O 1s of atom 116", "is": "a hydroxyl's O", "neighbours_(and_how_many_O_each_metal_has)": "Zn at 1.94 Å (4 O), Zn at 2.03 Å (4 O), In at 2.49 Å (4 O); H at 0.979 Å", "from_the_defect_Å": 0.98, "in_the_perfect_film": "Zn at 1.96 Å (4 O), In at 2.07 Å (5 O), In at 2.10 Å (5 O)", "moved_from_there_Å": 1.5, "initial-state_shift_in_r²SCAN_eV": 0.87, "of_which_the_change_from_the_perfect_film_eV": 0.74, "shift_with_the_hole_eV": {"r²SCAN": 1.57, "LAK": 1.64, "HSE06": 1.52}}, {"line": "In 3d of atom 18", "is": "a metal with a share of the trapped electrons", "neighbours": "O at 2.10, 2.13, 2.26 and 2.47 Å; nearest metal In at 2.75 Å", "from_the_defect_Å": 2.95, "in_the_perfect_film": "O at 2.07, 2.07, 2.10, 2.21 and 2.34 Å; nearest metal Zn at 2.90 Å", "moved_from_there_Å": 0.4, "s_electrons_gained_in_r²SCAN": 0.16, "initial-state_shift_in_r²SCAN_eV": 0.12, "of_which_the_change_from_the_perfect_film_eV": 0.01, "shift_with_the_hole_eV": {"r²SCAN": -0.36, "LAK": -0.41, "HSE06": -0.41}}, {"line": "In 3d of atom 2", "is": "a metal with a share of the trapped electrons", "neighbours": "O at 2.09, 2.16, 2.23 and 2.49 Å; nearest metal In at 2.75 Å", "from_the_defect_Å": 3.03, "in_the_perfect_film": "O at 2.08, 2.08, 2.10, 2.15 and 2.29 Å; nearest metal Zn at 3.09 Å", "moved_from_there_Å": 0.36, "s_electrons_gained_in_r²SCAN": 0.08, "initial-state_shift_in_r²SCAN_eV": 0.48, "of_which_the_change_from_the_perfect_film_eV": 0.42, "shift_with_the_hole_eV": {"r²SCAN": 0.06, "LAK": 0.01, "HSE06": 0.0}}], "other_atoms_within_4_Å": {"columns": "the atom (and its neighbours), its distance from the defect in Å, its initial-state shift in r²SCAN, and the change in that from the perfect film, in eV", "rows": ["O 75 (Ga2, was Ga2Zn) 2.06 -0.58 -0.66", "Zn 51 (4 O) 2.34 -0.09 -0.08", "Zn 69 (4 O) 2.43 0.13 0.03", "O 101 (In2Zn) 2.95 -0.42 -0.08", "Ga 46 (4 O) 2.97 -0.39 -0.11", "O 107 (GaZn3) 2.98 -0.21 -0.12", "O 79 (Ga2Zn) 3.03 0.15 0.13", "Ga 25 (4 O) 3.23 -0.21 -0.14", "O 141 (GaZn2) 3.64 -0.28 -0.45", "O 76 (In3Zn, was In4Zn) 3.64 -0.17 -0.37", "O 90 (Ga2Zn2) 3.68 0.17 0.12", "O 83 (GaZn2) 3.74 -0.35 0.17", "Zn 63 (4 O) 3.75 -0.11 -0.11", "O 153 (In2GaZn, was InGaZn) 3.84 -0.44 0.19", "O 77 (InGaZn) 3.87 -0.01 0.05"]}, "initial-state_shifts_in_r²SCAN_of_the_cell's_95_O_other_than_a_hydroxyl's": {"mean_change_from_the_perfect_film_of_the_10_within_4_Å_eV": -0.1, "greatest_eV": {"here": 1.07, "at_the_same_sites_in_the_perfect_film": 0.92}, "number_over_+0.8_eV": {"here": 3, "at_the_same_sites_in_the_perfect_film": 5}}, "rough_addition_to_the_shifts_beside_the_defect_if_it_were_alone,_with_no_background_or_free_carriers,_as_a_point_charge_in_the_film's_calculated_static_permittivity_eV": -0.21, "mean_seconds_for_one_hole_on_16_vCPUs,_with_the_last_two_starting_from_r²SCAN's_orbitals": {"the start in PBEsol": 389, "r²SCAN": 456, "LAK": 616, "HSE06": 3196}, "run_times": ["r²SCAN ground state, with core levels and field gradients, in VASP, 2 runs (168 to 169 atoms): 679 to 765 s each on 16 vCPUs (AMD EPYC, Intel Xeon).", "single points with a core hole in r²SCAN, then LAK, then HSE06, in VASP, 3 runs (169 atoms): 3,391 to 5,380 s each on 16 vCPUs (AMD EPYC).", "LAK ground state, with core levels and field gradients, in VASP (169 atoms): 875 s on 16 vCPUs (AMD EPYC).", "HSE06 ground state, with core levels and field gradients, in VASP (169 atoms): 3,453 s on 16 vCPUs (AMD EPYC)."]}